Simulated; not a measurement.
{"formula": "YFeW2O8", "space_group": "P-1", "property": "electric field gradients and quadrupole couplings", "method": {"name": "r²SCAN+U (U = 2.5 eV on Fe and 3 eV on W)", "program": "dft", "known_error": "In our tests on 74 crystals, none a known magnet or with a U, 83 quadrupole couplings lay typically 10% from the measured ones, but small ones can be far off, and in four salts with nearly degenerate d orbitals Fe's Mössbauer splittings were mostly 1.6 to 3 times too large."}, "notes": ["The gradients are for atoms at rest. Vzz is the tensor's principal value of largest size. A coupling is the size of eQVzz/h, for the isotope's tabulated quadrupole moment Q (Stone, IAEA, INDC(NDS)-0833, 2021). A site's number counts its element's sites in the structure's order.", "Spin–orbit coupling is left out, which can move the gradients at and beside W. In our tests it moved some heavy elements' by next to nothing, and Bi's in Bi₂Se₃ by over half.", "We haven't compared a gradient at W1 and W2 with measurement, so the known error doesn't cover it.", "The gradients are those of the magnetic state, whose order, uneven filling of the orbitals or slight distortion can give a site a gradient or an asymmetry that the structure's symmetry forbids. Where it makes a site's atoms differ, the largest is given. An NQR line leaves out the hyperfine field of that order, which would split it.", "The remaining notes are on the crystal's structure and ground state.", "The gap in r²SCAN+U may be too narrow, but a U on Mo or W can also open a gap in a crystal that is really a metal.", "The magnetic orders were compared without spin–orbit coupling, which is strong on W, and can change which is lowest.", "r²SCAN+U can choose the wrong magnetic order, or give one to a crystal that really has none."], "caution": "Some of these results are doubtful; see the notes after them.", "structure": {"cell": {"a": 5.047, "b": 5.713, "c": 10.049, "alpha": 90.96, "beta": 84.73, "gamma": 88.66}, "sites": [["Y", "2i", 0.229, 0.2067, 0.2613], ["Fe", "2i", 0.2507, 0.2018, 0.7348], ["W", "2i", 0.2456, 0.6812, 0.4898], ["W", "2i", 0.2497, 0.6807, 0.0063], ["O", "2i", 0.0237, 0.4429, 0.6217], ["O", "2i", 0.0447, 0.3905, 0.0951], ["O", "2i", 0.0811, 0.8706, 0.1331], ["O", "2i", 0.1275, 0.9134, 0.6157], ["O", "2i", 0.3998, 0.8778, 0.8884], ["O", "2i", 0.3913, 0.8725, 0.3526], ["O", "2i", 0.4548, 0.3865, 0.4036], ["O", "2i", 0.4667, 0.4089, 0.891]], "relaxed_in": "r²SCAN+U (U = 2.5 eV on Fe and 3 eV on W)", "starting_structure": "a calculated one from the Materials Project"}, "values": {"sites": {"Y": {"Vzz_1e21_V_per_m2": -5.72, "asymmetry": 0.59}, "Fe": {"Vzz_1e21_V_per_m2": 13.3, "asymmetry": 0.3}, "W1": {"Vzz_1e21_V_per_m2": -18.6, "asymmetry": 0.71}, "W2": {"Vzz_1e21_V_per_m2": 19.0, "asymmetry": 0.75}, "O1": {"Vzz_1e21_V_per_m2": -3.12, "asymmetry": 0.64, "Vzz_axis": "at 76° to its shortest bond (to W)", "isotope": "17O", "quadrupole_coupling_size_MHz": 1.93, "highest_NQR_line_MHz": 0.543}, "O2": {"Vzz_1e21_V_per_m2": 3.57, "asymmetry": 0.49, "Vzz_axis": "at 23° to its shortest bond (to W)", "isotope": "17O", "quadrupole_coupling_size_MHz": 2.21, "highest_NQR_line_MHz": 0.636}, "O3": {"Vzz_1e21_V_per_m2": -1.65, "asymmetry": 0.83, "Vzz_axis": "at 85° to its shortest bond (to W)", "isotope": "17O", "quadrupole_coupling_size_MHz": 1.02, "highest_NQR_line_MHz": 0.277}, "O4": {"Vzz_1e21_V_per_m2": 2.99, "asymmetry": 0.63, "Vzz_axis": "towards a neighbouring W", "isotope": "17O", "quadrupole_coupling_size_MHz": 1.85, "highest_NQR_line_MHz": 0.52}, "O5": {"Vzz_1e21_V_per_m2": -1.2, "asymmetry": 0.23, "Vzz_axis": "at 73° to its shortest bond (to W)", "isotope": "17O", "quadrupole_coupling_size_MHz": 0.741, "highest_NQR_line_MHz": 0.22}, "O6": {"Vzz_1e21_V_per_m2": 2.9, "asymmetry": 0.25, "Vzz_axis": "at 16° to its shortest bond (to W)", "isotope": "17O", "quadrupole_coupling_size_MHz": 1.8, "highest_NQR_line_MHz": 0.532}, "O7": {"Vzz_1e21_V_per_m2": 3.72, "asymmetry": 0.81, "Vzz_axis": "at 19° to its shortest bond (to W)", "isotope": "17O", "quadrupole_coupling_size_MHz": 2.3, "highest_NQR_line_MHz": 0.628}, "O8": {"Vzz_1e21_V_per_m2": 3.27, "asymmetry": 0.95, "Vzz_axis": "at 22° to its shortest bond (to W)", "isotope": "17O", "quadrupole_coupling_size_MHz": 2.02, "highest_NQR_line_MHz": 0.539}}}, "ground_state": {"method": "r²SCAN+U", "program": "dft", "energy_above_hull_meV_per_atom": 32, "magnetic_order": "antiferromagnetic"}, "notes_on_the_results": {"notes": ["By Löwdin's projections, O2's p orbital along the axis of Vzz holds 1.61 electrons, and the two across it 1.70 each on average; O7's p orbital along the axis of Vzz holds 1.61 electrons, and the two across it 1.70 each on average; O8's p orbital along the axis of Vzz holds 1.61 electrons, and the two across it 1.70 each on average. These counts move charge from anions to cations, so they compare only between sites with like neighbours, and to about 0.03 electron. In our tests an imbalance of under 0.2 electron followed the gradient poorly.", "Where the asymmetry is near 1, Vzz's sign and axis say little.", "The remaining notes are on the crystal's structure and ground state.", "The electrons with a U may settle in several states, and this is the lowest that a search found in this cell.", "A U works against bonds between atoms of Mo or W, and favours moments in their place: in our tests with r²SCAN, it removed the pairs of MoO₂'s measured structure, and took the real La₂Mo₂O₇ from 9 to 67 meV per atom above the hull. Here such atoms have moments and lie near enough to bond, so those moments, the structure and any gap may be false, and the crystal may seem more stable than it is."]}, "run_times": {"this_property": ["r²SCAN+U single point with electric field gradients (48 atoms, 80 k-points, spin-polarised): 2.5 min on 16 vCPUs (AMD EPYC).", "r²SCAN+U single point (48 atoms, 80 k-points, spin-polarised): 3.8 min on 16 vCPUs (AMD EPYC).", "Together these used 1.7 vCPU-hours."]}}